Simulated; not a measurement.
{"formula": "Ta3O2", "space_group": "Aem2", "property": "orbital make-up of the electronic states", "method": {"name": "r²SCAN, with Löwdin's projections of the states", "program": "our DFT code", "known_error": "In our tests on 61 crystals, our DFT code and VASP agreed within 0.05 eV on a centre and 1 point on a share nine times in ten, but another choice of orbitals often changes a share by 10 to 60% of itself, and typically moves a centre by 0.1 eV, or by 0.3 for an early metal's d and 0.7 for a metal's p."}, "notes": ["Our DFT code projects the states on free atoms' orbitals, made orthogonal by Löwdin's method, and our own script averages over energy, so counts and shares are approximate.", "A shell's centre is the mean energy of the middle 80% of its filled states, over all its element's atoms, and its marks are the means around their 10% and 90% points. Its count includes its share of the bonds, so a formally empty shell has one too.", "What a shell has below the lowest energy that is counted, as in the 2s bands of N, O and F, is left out, so its count can be short.", "Energies are from the Fermi level, and states are counted down to −12 eV. A shell may have gaps between its marks, so its centre is a mean and needn't be a level. Weight in a distant band can pull a mark far out, and the centre too.", "Densities of states are of both spins, and are converged to about 5%, except beside narrow peaks and in dips. Those at the Fermi level are averaged over about 0.1 eV, so beside a steep edge they take in its tail.", "The rest of the states lies in shells that aren't named, such as most elements' outer s, or in no orbital, as between the atoms. Most metals' empty p shells aren't projected on, so their neighbours' counts and shares take in part of that weight.", "These states are calculated without spin–orbit coupling, which would split Ta 5d."], "caution": "The crystal's structure or ground state is in some doubt; see the notes after the results.", "values": {"filled_shells": {"Ta 5d": {"electrons_per_atom": 3.6, "centre_eV": -2.74, "lower_mark_eV": -6.8, "upper_mark_eV": -0.7}, "O 2p": {"electrons_per_atom": 4.9, "centre_eV": -6.19, "lower_mark_eV": -7.7, "upper_mark_eV": -3.6}}, "states_at_the_fermi_level_per_eV_per_atom": 0.049, "mean_states_per_eV_per_atom_in_ranges_from_the_fermi_level": {"−1.5 to 0 eV": 0.58, "−0.3 to 0 eV": 0.13, "0 to 0.3 eV": 0.061, "0 to 1.5 eV": 0.35}, "shares_at_the_fermi_level_percent": {"Ta 5d": 89, "O 2p": 6, "the rest": 5}, "states_at_the_fermi_level_per_eV_per_atom_of_its_element": {"Ta 5d": 0.072, "O 2p": 0.008}}, "structure": {"cell": {"a": 6.854, "b": 15.529, "c": 5.346}, "sites": [["Ta", "4c", 0.0099, 0.25, 0], ["Ta", "4c", 0.3525, 0.25, 0.2763], ["Ta", "8d", 0.1146, 0.0933, 0.2586], ["Ta", "8d", 0.2926, 0.1518, 0.7396], ["O", "8d", 0.166, 0.0381, 0.8887], ["O", "8d", 0.4079, 0.1175, 0.3617]], "relaxed_in": "r²SCAN", "starting_structure": "a calculated one from the Open Quantum Materials Database"}, "ground_state": {"method": "r²SCAN", "program": "our DFT code", "energy_above_hull_meV_per_atom": 85, "magnetic_order": "none"}, "notes_on_the_results": {"notes": ["Within 1.5 eV of the Fermi level the density of states, per eV and atom and averaged over about 0.1 eV, is highest (0.83) at −0.60 eV. It stays above half of that from −2.53 to −0.38 eV, which reaches beyond those 1.5 eV. Within 1.5 eV of the Fermi level it is lowest (0.045) at +0.05 eV.", "The remaining notes are on the crystal's structure and ground state.", "The ground state's bands, in r²SCAN, touch or overlap only slightly, and that functional can close a real gap."]}, "run_times": {"this_property": ["Our DFT code, r²SCAN single point with density of states (20 atoms, 245 k-points, 1,690-point k-mesh for the density of states): 2.0 min on 16 vCPUs (AMD EPYC)."]}}